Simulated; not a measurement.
{"formula": "LaCrC", "space_group": "P4/nmm", "property": "Bader charges", "method": {"name": "r²SCAN+rVV10, with Bader's analysis of the density", "program": "our DFT code", "known_error": "In our tests on over 100 crystals, our DFT code's and VASP's mean charges of an element differed by 0.01 e in the median, and by about 0.3 e at most, in perchlorates, where our DFT code's match a calculation with all the electrons."}, "notes": ["A Bader charge is not an oxidation state: in a salt it's usually smaller, and in an alloy it also counts how the atoms share the space.", "Our own script averages the atoms' charges, and gives any maximum of the density on a bond between two like atoms of a non-metal or metalloid to those atoms.", "Electrons between the atoms, as in an electride, count as an atom's unless the density has a maximum there.", "The remaining notes are on the crystal's structure and ground state.", "r²SCAN puts the magnetic metals Cr, Fe and Co too low in energy beside many of their compounds, so one that has been made can seem unstable, most of all where that element is among its competing phases.", "r²SCAN+rVV10 can give a metal moments that are too large, or that the real one lacks, and can choose the wrong order."], "structure": {"origin_choice": 2, "cell": {"a": 3.391, "c": 9.175}, "sites": [["La", "2c", 0.25, 0.25, 0.29], ["Cr", "2a", 0.75, 0.25, 0], ["C", "2c", 0.25, 0.25, 0.8637]], "relaxed_in": "r²SCAN+rVV10", "starting_structure": "a calculated one from the Alexandria database"}, "values": {"mean_charges_e": {"La": 0.99, "Cr": 0.82, "C": -1.81}, "mean_basin_volumes_Å3": {"La": 29.1, "Cr": 9.5, "C": 14.2}}, "ground_state": {"method": "r²SCAN+rVV10", "program": "our DFT code", "energy_above_hull_meV_per_atom": 58, "magnetic_order": "antiferromagnetic"}, "run_times": {"this_property": ["Our DFT code, r²SCAN+rVV10 single point with Bader charges (12 atoms, 484 k-points, spin-polarised): 29 s on 16 vCPUs (AMD EPYC)."]}}